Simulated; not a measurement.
{"what": "Modifying a surface, as before an etch: added HF, on fluorinated bixbyite Y₂O₃(111), with 3.1 bridging F per nm²", "coverage": "1 HF molecule in the cell, which is 0.5 per nm², or 1 for each (1×1) cell of the unreconstructed face", "series": "The coverage changes, through 1, 2, 4, 6 and 8 in the cell.", "method": "Plane-wave PAW DFT in our DFT code, with a smooth cutoff centred on 570 eV, a Γ-centred 2×2 mesh, a dipole correction, and Gaussian smearing of 0.02 eV, extrapolated to zero. Slabs and gases were relaxed in r²SCAN+rVV10. RPBE, rev-vdW-DF2 and HSE06 are single points on the r²SCAN+rVV10 structures and lattice, and of those only rev-vdW-DF2 has dispersion. The cell keeps the untreated lattice, so a modified layer can be strained. Energies have no zero-point, thermal or spin–orbit terms, and none is a barrier. Each slab's energy had a search for lower electronic states, spin-polarised ones included (a lighter one in HSE06). Each gas is the lowest of a few shapes, in each functional's own lowest spin, which needn't be the measured ground state.", "starting_surface": "Y₄₈F₁₂O₆₆, over 194.0 Å². The slab was cut from the bulk crystal, with 3 trilayers, of which the lowest is held. Some of the top layer's O were each exchanged for two F, at places that were sought with the learned potential PET-MAD and ranked in r²SCAN+rVV10. Its back has the same ending, which is held too.", "search": "Basin hopping with short anneals, on the learned potentials PET-MAD-XS and PET-MAD-S (1.6), which have no spin, tried 5,421 structures, with the added atoms on the surface, in its bonds and beneath it. The surface's own atoms could move, but none was added or lost. A structure didn't count if a molecule had come off (but for a hydride that hydrogen bonds hold), if two like added atoms had bonded, if one lay among the held atoms, or if it stood over 6 Å above the starting top. DFT calculated 16 of them and relaxed 9, with PET-MAD-S choosing the optimiser's steps. The lowest in this cell needn't be the real surface's form, nor one that it can reach.", "known_errors": "This surface's values haven't been checked against measurements. On elemental metals, r²SCAN+rVV10 overbound 14 measured adatoms by a mean 12% of their bonds (0.41 eV), and RPBE erred by 5%. Against nine measured enthalpies of reactions among main-group gases, the bare electronic energies were off by a mean 2% (0.16 eV) in r²SCAN+rVV10, 8% in RPBE, 5% in rev-vdW-DF2 and 2% in HSE06. Against four of tungsten's fluorides, which also lack spin–orbit coupling, r²SCAN+rVV10 overbound by a mean 7% (0.9 eV). Removal energies haven't been checked against measurements, and aren't etch rates. They can jump by several eV between coverages, with how well the hole heals. Of about 1,600 whose remaining atoms another calculation also reached, a fifth were over 10% lower with the rest in its lowest known form. RPBE's removal energies can be far below the others'. In one test each on Si, TiN and HfO₂, relaxing the slabs in RPBE at its own volume raised them by 1, 5 and 19% (up to 0.65 eV), which closed under a fifth of that difference. A second search, twice as hard and from another seed, ended over 0.05 eV a cell above or below the first in 3 of 78 plain overlayers, and in 33 of 76 rebuilt layers. Those 33 differed by a median 3% of the mean reaction energy (0.04 eV), and four by over 10%. On the same structures and one k-point, VASP differed from our DFT code by a mean 0.7% in both 173 reaction energies (0.01 eV) and 100 removal energies (0.03 eV). Lower structures can still have been missed. A rebuilt layer's shift of levels depends on the structure that its search ended in, which all the methods share. In 76 such layers a second search moved it by a mean 22% (0.24 eV) in r²SCAN+rVV10, and by up to 2 eV, with a change of sign. It moved 78 plain overlayers' shifts by a mean 4%, and seven of those by 0.05 to 0.5 eV.", "lowest_structure_in_r²SCAN+rVV10": "Back bonds broken in the cell: 0. Added atoms that lie beneath a neighbour, other than H on N, O or a halogen: 1. Still whole: 0 of the 1 HF.", "reaction_energies_eV (negative is downhill)": [{"reaction": "HF(g) → HF(surface, split or whole)", "mean_from_the_starting_surface": {"r²SCAN+rVV10": -2.48, "RPBE": -1.47, "rev-vdW-DF2": -2.14, "HSE06": -2.07}, "methods_on_its_sign": "they agree"}], "taking_off_an_atom": {"about": "The energy to take one atom of the surface into the gas, alone or with ligands from within 5 Å. PET-MAD-S ranked up to 12 unlike atoms that have enough within that reach, mostly with only their own and the nearest others, and DFT relaxed what the easiest of those left behind. That had no further search, so each value is an upper bound on its reaction's energy in this cell. A lone atom was taken from a modified site. Bonds and moves are net changes, since a like atom can drop into the hole. Only these products were tried.", "from_this_surface": [{"leaves_as": "YF₃(g)", "its_unpaired_electrons_in_r²SCAN+rVV10": 0, "energy_eV": {"r²SCAN+rVV10": 8.6, "RPBE": 5.63, "rev-vdW-DF2": 7.66, "HSE06": 7.33}, "methods_on_the_sign": "they agree", "bonds_cut": {"Y–O": 3, "Y–F": 8}, "its_ligands": "It had 3 of its 3 ligands already.", "atoms_tried": 10, "largest_move_of_the_rest_Å": 0.46}]}, "the_modified_layer": {"about": "All in r²SCAN+rVV10, as means over each group. For the surface's own atoms, two numbers are the values before and after the modification. Bonds are judged by distance. A back bond joins two of the starting surface's atoms, other than H and terminal groups, and counts as broken once it's 25% longer or another atom has gone into it. ICOHP (more negative for a stronger covalent bond, and not a bond energy) and the bond order ICOBI come from our DFT code's own, still provisional projection, and compare only between bonds of the same elements. Bader's charges are left out where their basins are in doubt. Löwdin's depend on the projection, and show only trends. An H on an anion can lie near enough to Y to count as bonded to it, here and in the removals, which is only a contact. The starting surface already has atoms like the added ones, so which count as added, here and in the structure, goes only by matching their places, and differs from the net change. That also counts any contact that has only slipped across our limit for a bond, with hardly a move.", "added_atoms": [{"atoms": "1 F, bonded to 4 Y, with at least one of those over 0.6 Å above it", "height_over_those_Å": -0.01, "Bader_charge_e": -0.84, "Löwdin_charge_e": -0.42, "F–Y": {"length_Å": 2.324, "range_Å": [2.23, 2.37], "ICOHP_eV": -2.36, "ICOBI": 0.23}}, {"atoms": "1 H, bonded to 1 O", "height_over_those_Å": 0.86, "Bader_charge_e": 0.56, "Löwdin_charge_e": 0.4, "H–O": {"length_Å": 0.963, "ICOHP_eV": -9.37, "ICOBI": 0.82}}], "net_change_in_the_count_of_F_atoms, by_their_bonds_to_atoms_other_than_H": {"F with 2": -2, "F with 3": 2, "F with 4": 1}, "lowest_and_highest_added_atom_over_the_starting_top_Å": [-3.75, 0.69], "mean_distance_to_the_nearest_like_added_atom_Å": {"F": 14.97, "H": 14.97}, "the_surface's_atoms": [{"atoms": "1 O, bonded to 1 H of the added atoms", "rise_Å": 0.36, "Bader_charge_e": [-1.46, -1.36], "change_of_Löwdin_charge_e": 0.0, "back_bonds_an_atom": {"before": 3.0, "kept": 3.0}, "kept_back_bonds": {"to": "Y", "length_Å": [2.209, 2.444], "ICOHP_eV": [-4.39, -2.54], "ICOBI": [0.611, 0.314]}}, {"atoms": "4 Y, bonded to 1 F of the added atoms", "rise_Å": -0.04, "Bader_charge_e": [2.22, 2.25], "change_of_Löwdin_charge_e": 0.03, "back_bonds_an_atom": {"before": 6.0, "kept": 6.0}, "kept_back_bonds": {"to": "F, O", "length_Å": [2.282, 2.318], "ICOHP_eV": [-3.54, -3.24], "ICOBI": [0.459, 0.415]}}], "broken_back_bonds_in_the_cell": 0}, "levels_eV": {"about": "The edges are the highest filled and lowest empty levels on the mesh, from the vacuum over the top face. The whole slab's are often states of its untreated back, so the upper half's take only levels with a third or more of their weight above about the starting slab's middle, and can jump by 1 eV or more as a level crosses that share. They are a thin slab's, which may be surface states, and aren't the bulk's ionisation energy or electron affinity.", "edges": {"r²SCAN+rVV10": {"before": {"whole_slab": [-6.03, -1.8], "upper_half": [-6.03, -1.8]}, "after": {"whole_slab": [-5.73, -1.59], "upper_half": [-5.83, -1.59]}}, "HSE06": {"before": {"whole_slab": [-6.72, -1.59], "upper_half": [-6.72, -1.59]}, "after": {"whole_slab": [-6.41, -1.4], "upper_half": [-6.51, -1.4]}}}, "rise_of_the_vacuum_level_over_the_held_atoms'_potential": {"r²SCAN+rVV10": -0.31, "RPBE": -0.28, "rev-vdW-DF2": -0.29, "HSE06": -0.32}}, "other_structures": {"others_that_r²SCAN+rVV10_relaxed_to_within_0.01_to_0.2_eV_a_cell": 4, "some_with_other_sites_or_bonds (which needn't be the next lowest)": [{"r²SCAN+rVV10_energy_above_this_one_eV_a_cell": 0.07, "added_atoms": "1 F bonded to 3 Y; 1 H bonded to 1 O. Broken bonds of the surface's own: 0."}]}, "structure": {"about": "Relaxed in r²SCAN+rVV10, in Cartesian Å, and without its 34 deepest atoms.", "cell": [[14.966, 0.0, 0.0], [-7.483, 12.961, 0.0], [0.0, 0.0, 28.0]], "added": ["H 6.82 8.57 11.28", "F 7.49 12.93 6.84"], "others": ["F -3.96 8.66 10.62", "F 1.93 5.22 10.58", "F 2.02 12.00 10.57", "O 7.26 8.64 10.42", "F -5.70 12.03 10.35", "F 5.79 11.91 10.35", "F -0.06 1.98 10.34", "O 11.34 2.33 10.13", "O 3.85 1.99 10.12", "O 5.72 5.50 9.94", "O 7.36 2.19 9.91", "O 9.38 5.26 9.90", "O 4.07 8.56 9.84", "O -2.10 5.21 9.83", "O -1.91 12.16 9.83", "Y 11.32 0.18 9.58", "Y 1.98 3.09 9.57", "Y 9.27 9.77 9.57", "Y 5.47 3.32 9.54", "Y 9.36 3.04 9.53", "Y 7.66 6.48 9.51", "Y -3.74 6.59 9.42", "Y 0.12 12.91 9.41", "Y 3.65 6.41 9.40", "Y -3.84 12.95 9.21", "Y -1.77 3.15 9.21", "Y -0.22 6.25 9.13", "Y 2.18 9.63 9.13", "Y 5.56 9.93 9.13", "Y -1.91 10.04 9.12", "Y 0.01 0.00 9.06", "O 1.64 7.46 8.87", "O -1.86 7.83 8.86", "O 0.23 10.65 8.85", "O 9.33 7.87 8.62", "O 3.47 4.27 8.58", "O 9.56 0.86 8.57", "O -4.02 10.64 8.54", "O 0.27 4.14 8.54", "O 3.78 11.12 8.53", "O 7.61 10.78 8.44", "O 13.08 0.93 8.39", "O 1.77 1.17 8.39", "O 7.37 6.32 7.39", "O 5.80 3.23 7.38", "O 9.28 3.40 7.38", "O 11.28 6.23 7.21", "O 3.94 6.70 7.19", "O 7.21 0.06 7.19", "O 12.95 3.49 7.00", "O 4.03 0.00 7.00", "O 5.47 9.48 6.98", "O -0.23 6.51 6.91", "O 1.97 9.51 6.90", "O -1.72 9.90 6.90", "Y -2.11 7.69 6.52", "Y 1.88 7.29 6.51", "Y 0.24 10.95 6.51", "Y 9.32 7.33 6.48", "Y 3.97 4.41 6.47", "Y 9.16 1.23 6.46", "Y 7.48 4.31 6.33", "Y 0.00 4.34 6.30", "Y -3.71 10.79 6.28", "Y 3.71 10.80 6.27", "Y 11.00 4.20 6.19", "Y 5.62 1.33 6.19", "Y 5.82 7.42 6.17", "Y 2.06 0.89 6.11", "Y 13.17 1.33 6.11", "Y 7.24 10.73 6.10", "O 0.29 2.25 5.67", "O -5.67 11.56 5.67", "O 5.38 12.08 5.67", "O -4.03 8.60 5.63", "O 2.05 5.17 5.62", "O 1.98 12.15 5.62", "O 3.64 2.41 5.48", "O 7.75 8.59 5.47", "O 11.05 1.95 5.47", "O 9.17 5.43 5.31", "O 5.69 5.23 5.31", "O 7.59 2.31 5.30", "O -1.66 7.55 4.28", "O -0.11 10.62 4.28", "O 1.77 7.75 4.28", "O 5.52 0.79 4.10", "O 11.52 4.38 4.10", "O 5.41 7.78 4.10", "O 3.71 10.48 4.07", "O -3.45 10.93 4.07", "O -0.26 4.50 4.07"]}, "run_times": ["r²SCAN+rVV10 relaxation of the starting surface in our DFT code, with other functionals' single points (126 atoms): 886 s on 16 vCPUs (AMD EPYC).", "r²SCAN+rVV10 relaxations of a gas in our DFT code, with other functionals' single points, 2 runs (2 to 4 atoms): 286 to 1,851 s each on 8 vCPUs (AMD EPYC, Intel Xeon).", "relaxations with the treatment undone, on the learned potential PET-MAD-S (1.6): 38 s on 16 vCPUs (Intel Xeon).", "HSE06 single points in our DFT code, from r²SCAN+rVV10's states, 2 runs (126 to 128 atoms): 67 to 129 s each on one H100.", "basin hopping on the learned potentials PET-MAD-XS and PET-MAD-S (1.6), 2 runs (128 atoms): 1,220 to 1,498 s each on 16 vCPUs (AMD EPYC, Intel Xeon).", "r²SCAN+rVV10 relaxations of a coverage's candidates in our DFT code, with other functionals' single points (128 atoms): 2,255 s on 16 vCPUs (AMD EPYC).", "r²SCAN+rVV10 relaxations of the surfaces that products leave behind, in our DFT code, with other functionals' single points (124 atoms): 1,155 s on 16 vCPUs (AMD EPYC)."]}